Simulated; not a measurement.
{"formula": "Ba2Mg4Zn3Al", "space_group": "P-4m2", "property": "magnetic ground state among collinear orders", "method": {"name": "r²SCAN", "program": "dft", "known_error": "On metals with no moment on V to Ni or in an f shell in our tests, it told rightly whether a magnet has a net moment or is an antiferromagnet in 4 of 7, gave moments to 7 of 18 that have no magnetic order, and made weak magnets' moments several times too large. Its competing phases and elements may have used any of our builds. Put on one zero, their energies agreed within 0.13 meV per atom in nine of ten, but about one magnetic run in fifty ended in another state."}, "notes": ["The moments are spins alone, and a site's is that within a sphere whose radius is about 0.4 of its atom's shortest bond.", "A label such as Mg1 counts that element's sites, in the structure's order.", "The polarisation is averaged over about 0.1 eV.", "r²SCAN can give a metal moments that are too large, or that the real one lacks, and can choose the wrong order."], "caution": "Some of these results are doubtful; see the notes after them.", "values": {"magnetic_order": "ferromagnetic", "kind_of_order_is_decided_in_this_method": false, "net_moment_μB_per_formula_unit": 0.55, "magnetisation_T": 0.024, "site_moments_μB": {"Ba": 0.04, "Mg1": 0.03, "Zn1": 0.07}, "spin_polarisation_at_fermi_level_percent": 5, "list_of_orders": [{"order": "parallel spins", "energy_meV_per_magnetic_atom": 0}, {"order": "no moments", "energy_meV_per_magnetic_atom": 46}]}, "structure": {"cell": {"a": 4.913, "c": 11.042}, "sites": [["Ba", "2g", 0, 0.5, 0.2596], ["Mg", "1a", 0, 0, 0], ["Mg", "1b", 0.5, 0.5, 0], ["Mg", "2g", 0, 0.5, 0.6291], ["Zn", "1c", 0.5, 0.5, 0.5], ["Zn", "2g", 0, 0.5, 0.8805], ["Al", "1d", 0, 0, 0.5]], "relaxed_in": "r²SCAN", "starting_structure": "a calculated one from the Alexandria database"}, "ground_state": {"method": "r²SCAN", "program": "dft", "energy_above_hull_meV_per_atom": 89}, "notes_on_the_results": {"notes": ["By their coarse meshes of k-points, the list's energies can be several meV off.", "The magnetic order is undecided, since no order with opposed spins was tried. The values are for parallel spins.", "This is the lowest state found from two collinear starts. The list's distances and energies, per magnetic atom, are from rougher runs with fewer k-points, on the structure relaxed from parallel spins. With the full k-points, and relaxed only where that promised a gain, the best other state lies 32 meV per magnetic atom higher. Most of the moment lies outside the spheres of the atoms that count as magnetic, so these energies aren't couplings between those atoms' spins. The atoms that count as magnetic here are 1/3 of the Zn."]}}